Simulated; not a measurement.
{"formula": "CsPdNpTe3", "space_group": "P2_1/m", "property": "altermagnetism and spin splitting", "method": {"name": "r²SCAN+rVV10", "program": "dft", "known_error": "Its classing of a given order agreed with a second analysis for all 137 antiferromagnets in our tests, so it is as sure as the calculated order and structure."}, "notes": ["These values belong to the calculated collinear order, which may well not be the real one, and another order would have others.", "The values leave out spin–orbit coupling.", "The remaining notes are on the crystal's structure and ground state.", "A partly filled 5f shell has several states in r²SCAN, and a calculation can end in one that is up to 0.1 eV per atom above the lowest, with another gap and another ranking of the magnetic orders. In our tests, r²SCAN's volumes for metals with moments on uranium, plutonium or americium ran from 6% too small to 15% too large.", "The moments on neptunium are the spins alone, without the orbital moment, which opposes the spin and is usually as large or larger. The real moments on neptunium, and their order, may be quite different, and in many such metals they vanish.", "DFT can miss strong correlation in the 5f bands of neptunium, so the real states at the Fermi level may be quite different.", "r²SCAN+rVV10 can give a metal moments that are too large, or that the real one lacks, and can choose the wrong order."], "caution": "The crystal's structure or ground state is in some doubt; see the notes after the results.", "structure": {"cell": {"a": 10.166, "b": 4.402, "c": 10.667, "beta": 114.11}, "sites": [["Cs", "2e", 0.2219, 0.25, 0.2554], ["Pd", "2e", 0.0883, 0.25, 0.5988], ["Np", "2e", 0.6884, 0.25, 0.1483], ["Te", "2e", 0.1112, 0.25, 0.8672], ["Te", "2e", 0.5212, 0.25, 0.8327], ["Te", "2e", 0.8053, 0.25, 0.4632]], "relaxed_in": "r²SCAN+rVV10", "starting_structure": "a calculated one from the Alexandria database"}, "values": {"is_altermagnet": false, "largest_spin_moment_within_a_sphere_μB": 3.53}, "ground_state": {"method": "r²SCAN+rVV10", "program": "dft", "energy_above_hull_meV_per_atom": 80, "magnetic_order": "antiferromagnetic"}, "notes_on_the_results": {"notes": ["In the calculated order, spins are parallel out to 7.64 Å, and opposed in all of the Np–Np pairs at 7.90 Å and in all at 8.45 Å. The real crystal's pattern can be another.", "It isn't an altermagnet, since a translation takes one spin's atoms to the other's, which makes the two spins' bands the same at every k-point. None of the orders that were searched is one.", "The remaining notes are on the crystal's structure and ground state.", "Against the structure on which the magnetic orders were first compared, the lowest one's relaxation strains the crystal by up to 1.3% and shifts atoms by up to 0.06 Å."]}}